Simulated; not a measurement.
{"formula": "Sr3W2O9", "space_group": "C2/c", "property": "point defect", "of": {"defect": "Tb on Sr's site", "site": ["Sr", "4e", 0, 0.2405, 0.25]}, "method": {"name": "r²SCAN supercell at one k-point, searched from several starting structures in PBEsol, corrected for its size, and set against HSE06's band edges, with the 4f electrons of Tb held in the core, as many as Tb³⁺ has", "program": "VASP 6.6.1, with our DFT code for the band edges and the permittivity, and pydefect 0.10.1 for the correction", "known_error": "This sort of defect wasn't checked systematically, but donors' levels deeper than 0.1 eV were 0.4 eV from measured ones on average, and anion vacancies' 0.6 eV; any level at which the 4f shell of Tb gains or loses an electron is missing, and so is any charge that needs one; formation energies were 0.5 eV off for Schottky and Frenkel pairs, nearly all in halides, and a like calculation of neutral oxygen vacancies was 0.8 eV off."}, "notes": ["Only the nearest neighbours are listed, so longer bonds may be left out. In such a compound of W, HSE06's gap may be too wide as well as too narrow, and the levels' depths err with it. The edges' error also passes into the formation energies of charged states, and of those with a shallow or localised carrier.", "The remaining notes are on the crystal's structure and ground state.", "The measured crystal that matches it was made under high pressure, and may be only metastable at normal pressure.", "In a wide-gap oxide of Ti, V, Nb, Ta, Mo or W, the gap in r²SCAN is typically 0 to 15% below the measured edge of absorption, by our tests."], "caution": "Some of these results are doubtful; see the notes after them.", "structure": {"cell": {"a": 9.666, "b": 5.585, "c": 13.778, "beta": 103.15}, "sites": [["Sr", "4e", 0, 0.2405, 0.25], ["Sr", "8f", 0.1036, 0.2517, 0.5629], ["W", "8f", 0.1988, 0.259, 0.844], ["O", "4e", 0, 0.7472, 0.25], ["O", "8f", 0.1163, 0.2061, 0.0906], ["O", "8f", 0.1202, 0.4829, 0.9124], ["O", "8f", 0.158, 0.0075, 0.4061], ["O", "8f", 0.2441, 0.4295, 0.2614]], "relaxed_in": "r²SCAN", "starting_structure": "a measured one from the Crystallography Open Database"}, "values": {"host_band_gap_eV": 4.3, "stable_charges": [1, 0], "further_charges_may_be_stable": true, "transition_levels": [{"charges": "+1/0", "above_valence_band_eV": 3.57, "below_conduction_band_eV": 0.73, "kind": "electron localised at the defect"}], "formation_energy_with_fermi_level_at_valence_band_top_eV": {"+1": -2.61, "0": 0.96}, "formation_energy_with_fermi_level_in_mid_gap_eV": -0.46, "growth_for_these_energies": {"favours_the_defect": "most", "chemical_potentials_from_elements_at_0_K_eV": {"Tb": -4.2, "Sr": -2.73}, "in_equilibrium_with": ["the phases into which the crystal would decompose, in its place", "elemental W", "solid SrWO₄ from the Materials Project", "solid Tb₂O₃ from the Materials Project"]}, "unpaired_electrons_outside_4f_shells": {"+1": 0, "0": 1}, "capture_of_a_carrier": {"charge_before": 0, "captures": "hole", "zero_phonon_line_eV": 3.57, "relaxation_energy_eV": 0.96, "mean_phonon_energy_meV": 74, "huang_rhys_factor": null, "classical_barrier_to_nonradiative_capture_eV": 1.76, "emission_peak_if_radiative_eV": 2.6, "emission_width_at_300_K_eV": 0.67}}, "ground_state": {"method": "r²SCAN", "program": "our DFT code", "energy_above_hull_meV_per_atom": 17, "magnetic_order": "none"}, "notes_on_the_results": {"notes": ["Charges from +1 to −1 were calculated, in a supercell of 84 atoms whose images lie 9.7 Å apart. There, at one mean-value k-point, away from Γ, VASP relaxed ten defect structures with PBEsol, and then, with r²SCAN, the best at each charge that the defect held. A relaxation stops, often at its first step in the second functional, once it is predicted to gain under 4 meV more in the first or 8 meV in the second, and that gain is counted. One that runs out of steps may have up to 50 meV left. The size correction (after Kumagai and Oba) uses a static permittivity of 20 to 72 by axis. Of two sites it is on the one that is lowest at a charge of +1, by 0.13 eV in PBEsol. Its other charges were started only there, and on another site its levels may differ.", "Aligned by the mean electrostatic potential, HSE06's valence-band top lies 0.73 eV below r²SCAN's, and its conduction-band bottom 0.36 eV above r²SCAN's, whose gap is 3.20 eV with the supercell's settings. These values leave out spin–orbit coupling, which narrows the ground state's gap by 0.07 eV. Unless it is said below, a deep level stays put while those edges move, so its depth changes by that edge's shift.", "At the level (+1/0) the electron is localised on a single W (one with 6 O neighbours). Its energy is taken from the orbital that it fills, in the distorted cell with that orbital empty, since r²SCAN would spread it out, and moves with the conduction-band bottom from r²SCAN to HSE06. It isn't known whether the defect can turn negative, since no starting structure put a second electron into the first one's distortion.", "At a charge of +1, it has 12 O at 2.37 to 3.12 Å, where Sr had 12 O at 2.56 to 3.06 Å. At a charge of 0 the defect has the localised electron. 67% of its orbital is on one W, with 15% in all on two O nearby. The W's 6 bonds to O, of 1.81 to 2.18 Å, change by between −0.01 and +0.19 Å.", "These energies put the crystal 17 meV per atom above its competing phases of other formulas, which is within the functional's error, so it is taken as level with them, which narrows the chemical potentials' range or fixes them.", "At a charge of 0 the defect can capture a hole from the valence-band top, which frees 3.57 eV. The atoms then move, by 5.0 amu^½ Å in mass-weighted distance, and give 0.96 eV to phonons, so the emission peaks at 2.60 eV. Of that relaxation, 0.36 eV is the correction for the cell's size, mostly for the ions' polarisation beyond it. The motion and its forces are only those within the cell. By the forces that set off that motion, the phonons' mean energy is 74 meV, and so the Huang–Rhys factor is 13. That makes the band 0.63 eV wide at half its height in the cold, and 0.67 eV at 300 K. The two states' parabolas cross 1.8 eV up, which is the classical barrier to capture without light. Any error in HSE06's gap passes into these energies. Stiff modes rule the phonons' mean energy, and far softer ones the atoms' motion, so that Huang–Rhys factor can't be trusted. This isn't the light of a transition within Tb's own d or f shells, which wasn't calculated. The hole is taken from its band's edge, though by this method it first traps itself in this crystal, by 0.78 eV, which would lower the zero-phonon line by as much. In our tests in GaN, this method's emission peaks were 0.15 to 0.9 eV too low.", "The 4f electrons of Tb are held in the core, so any band edge, level or trapping that they would bring is left out. At a charge of −1 the extra electrons spread widely from each of the search's usual starting structures that settled in PBEsol, whose conduction band lies too low. So four distorted starting structures were relaxed again at a k-point where that band lies 0.10 eV higher. None gave a settled structure with those electrons localised in the gap. A DX centre isn't ruled out.", "By this method an electron also traps itself in the perfect crystal, by 0.38 eV, so no more than the rest of its depth binds it to the defect.", "O₂ is taken as no richer than at 1000 K and 1 bar, and all else is at 0 K. With the Fermi level less than 2.61 eV above the valence-band top its energy is below zero, so it would form until it had pushed the Fermi level back."]}, "run_times": {"this_property": ["Our DFT code, r²SCAN single point (28 atoms, 30 k-points): 15 s on 4 vCPUs (Intel Xeon 6975P-C).", "Our DFT code, HSE06 single point with band energies (28 atoms, 15 k-points, bands at 5 k-points): 2.0 min on 16 vCPUs (AMD EPYC).", "Our DFT code, r²SCAN single point with band energies (28 atoms, 54 k-points, bands at 4 k-points): 16 s on 4 vCPUs (AMD EPYC 9R45).", "Our DFT code, r²SCAN DFPT Γ-point phonons, permittivity and Born charges with their ground state (28 atoms, 30 k-points, further k-points of its own for the field's response): 6 s on one H100 GPU.", "Our DFT code, r²SCAN DFPT Γ-point phonons with their ground state (28 atoms, 120 k-points): 3.7 min on 16 vCPUs (Intel Xeon).", "pydefect, finite-size charge corrections, 17 runs: 2 to 6 s each on 4 vCPUs, summing to 60 s.", "Its runs, timed or not, include those on the perfect crystal, and any on an element, but not those behind its hull of competing phases."]}}